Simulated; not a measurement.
{"formula": "Ba2Au3P", "space_group": "Pmm2", "property": "optical response and colour of a metal", "method": {"name": "r²SCAN", "program": "dft", "known_error": "In our tests on 21 metals, its reflectance near 633 nm missed the measured one by 4 percentage points in the median, but by 19 to 28 in copper, TiN and AuAl₂, and in an earlier test by 38 in VN."}, "notes": ["The spectrum is that of independent particles, without local fields or spin–orbit coupling. The free electrons' damping isn't calculated, but taken as 0.1 eV. The transitions between bands are smeared by 0.1 eV, and their lifetimes, which would smooth peaks and dips, are left out.", "A reflectance is a flat surface's at normal incidence, and the colour is that of its mirror reflection in daylight. They and ε are means over polarisations. The film is free-standing and has that mean ε, and the sunlight is AM1.5G. The sphere is far smaller than the wavelength, and a value for a range is a mean over photon energy. The dip is the lowest clear local minimum from 390 to 750 nm, and its place is only rough.", "r²SCAN puts the filled d bands of Au too high, so any transitions from them begin too low, in a true metal by some tenths of an eV.", "The lowest plasmon is taken as the first energy at which ε₁ rises through zero with an ε₂ under 2, or under 5 if that zero is sharp."], "values": {"unscreened_plasma_energy_of_free_electrons_eV": 3.47, "least_unscreened_plasma_energy_over_polarisations_eV": 2.23, "polarisation_of_plasmon_and_onset": "along c", "lowest_plasmon_eV": null, "interband_onset_eV": null, "reflectance_percent": {"450 nm": 42, "550 nm": 36, "633 nm": 34, "650 nm": 34}, "permittivity_at_633_nm": {"ε1": 5.3, "ε2": 7.9}, "dip_in_reflectance": {"wavelength_nm": 620, "reflectance_percent": 34}, "interband_ε2": {"0.5 eV": 9.1, "0.75 eV": 11, "1 eV": 10, "1.25 eV": 14, "1.5 eV": 12, "2 eV": 8.0, "3 eV": 9.3, "5 eV": 6.2}, "colour_CIELAB": {"L*": 67, "a*": -2, "b*": -6, "C*": 7}, "sunlight_absorbed_by_an_opaque_piece_percent": 58, "daylight_through_a_10_nm_film_percent": 40, "width_of_hyperbolic_range_eV": 0.0, "absorption_of_a_small_sphere_in_water_um2_per_um3": {"400 to 700 nm": 17, "700 to 1350 nm": 6.8}, "mean_interband_ε2_from_800_to_2500_nm": 12}, "structure": {"cell": {"a": 4.486, "b": 4.513, "c": 8.081}, "sites": [["Ba", "1a", 0, 0, 0], ["Ba", "1b", 0, 0.5, 0.4925], ["Au", "1c", 0.5, 0, 0.3051], ["Au", "1c", 0.5, 0, 0.6543], ["Au", "1d", 0.5, 0.5, 0.8571], ["P", "1d", 0.5, 0.5, 0.174]], "relaxed_in": "r²SCAN", "starting_structure": "a calculated one from the Alexandria database"}, "ground_state": {"method": "r²SCAN", "program": "dft", "energy_above_hull_meV_per_atom": 50, "magnetic_order": "none"}, "notes_on_the_results": {"notes": ["The free electrons' plasma energy is 3.47 eV (2.2 along a, 3.4 along b and 4.4 along c). The plasmon is given for light polarised along c, where the crystal conducts best. That polarisation's ε₁ first rises through zero at 1.94 eV, but with an ε₂ of 7.1 that is too damped to count as a plasmon. That polarisation has no plasmon up to 19 eV.", "Up to 8 eV, the mean ε₂ of the transitions between bands has local peaks of 15 at 1.4 eV, 12 at 2.5 eV and 7.2 at 5.3 eV. For light polarised along c, the ε₂ of the transitions between bands is already over 1 at 0.3 eV, the lowest energy that is looked at, so no onset is given.", "At 633 nm, by axis, ε is 8.0 + 4.1i along a, 7.5 + 12i along b and 0.38 + 7.2i along c. Depending on the polarisation, it reflects 26% along a, 40% along b and 36% along c, a contrast of 14 points.", "Between 0.5 and 5 eV, a small sphere of it in water absorbs with its most prominent peak at 0.68 eV, where its cross-section for each volume is 9.0 μm² per μm³ and ε is −2.9 + 4.1i for the polarisation that absorbs most. By 5 eV that cross-section has risen further, to 47. The sphere's plasmon needs ε₁ near −3.5 and a small ε₂.", "From 2.54 eV to 4.67 eV, ε₁ is negative for one polarisation and positive for another, and that is the widest of several such stretches. But to count as hyperbolic it has to be larger in size than ε₂ in both, and no such range is 0.05 eV wide. Within that stretch it comes nearest at 3.28 eV, where ε is 4.4 + 4.8i along a, −6.0 + 8.5i along b and 0.59 + 4.7i along c."]}, "run_times": {"this_property": ["r²SCAN single point with independent-particle optics (6 atoms, 392 k-points, 196-point k-mesh for the optics, 98 bands, k·p interpolation between the k-points): 77 s on 4 vCPUs (AMD EPYC)."]}}